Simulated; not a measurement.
{"formula": "Cu2CdGeS4", "space_group": "I-42m", "property": "surface energy and band edges", "of": {"face": "(1 1 2)", "terminations": ["Cu2CdGe, with S at 0.58 Å beneath it as cut", "3 S, with S at 0.27 Å beneath it as cut"]}, "method": {"name": "r²SCAN on a slab", "program": "dft"}, "notes": ["The cut breaks 3.9 Cu–S (2.30 Å), 2.0 Cd–S (2.54 Å) and 2.0 Ge–S (2.25 Å) bonds per nm², for the two new faces together.", "The slab's two sides differ, so its energy and stress are their means, and any pair of numbers is in the order of the terminations.", "The slab is bare and stoichiometric. A learned potential (PET-OMat) chose its cut.", "The remaining notes are on the crystal's structure and ground state.", "r²SCAN puts Cu's and Ag's filled d levels too high, so such a compound's gap is typically 0.6 to 1.1 eV too narrow, and can close."], "caution": "Some of these results are doubtful; see the notes after them.", "structure": {"cell": {"a": 5.495, "c": 10.474}, "sites": [["Cu", "4d", 0, 0.5, 0.25], ["Cd", "2a", 0, 0, 0], ["Ge", "2b", 0, 0, 0.5], ["S", "8i", 0.2267, 0.2267, 0.3663]], "relaxed_in": "r²SCAN", "starting_structure": "a calculated one from the Alexandria database", "slab": {"atoms": 48, "thickness_A": 18.7, "surface_cell": {"a": 6.52, "b": 7.77, "gamma": 90.0}}}, "values": {"mean_surface_energy_J_per_m2": null, "ionisation_energy_eV": null, "electron_affinity_eV": null}, "ground_state": {"method": "r²SCAN", "program": "dft", "energy_above_hull_meV_per_atom": 0, "magnetic_order": "none"}, "notes_on_the_results": {"notes": ["As cut, the slab has an electric field inside, from a polar cut or from charge that passes between its sides, and it wasn't relaxed. Another termination of this face needn't have one. Such a field tilts a slab's levels, and makes its energy depend on its thickness. So its figures are unreliable, and none is given as a value."], "on_the_method": {"known_error": "None applies, since it gives no value."}}, "run_times": {"this_property": ["The learned potential PET-OMat, first guess at the structure, which DFT may not use (8 atoms): 11 s on 4 vCPUs (AMD EPYC).", "The learned potential PET-OMat, screening and relaxations of candidate slabs, 4 runs (at most 128 atoms): from 49 s (1 face) to 4.3 min (12 faces) on 16 vCPUs (AMD EPYC), summing to 7.9 min.", "r²SCAN relaxation in a fixed cell, 6 runs (cell with vacuum): from 21 s (24 atoms, 16 k-points, 5 steps) to 73 s (48 atoms, 15 k-points, 5 steps) on 16 vCPUs, summing to 4.3 min.", "r²SCAN single point, 10 runs: from 17 s (24 atoms, 9 k-points, cell with vacuum) to 86 s (8 atoms, 1,323 k-points) on 4 vCPUs (AMD EPYC), summing to 6.6 min.", "r²SCAN single point, 14 runs: from 14 s (32 atoms, 6 k-points, cell with vacuum) to 5.2 min (96 atoms, 30 k-points, cell with vacuum) on 16 vCPUs, summing to 17 min.", "r²SCAN single point with band energies, 3 runs (cell with vacuum): from 51 s (32 atoms, 36 k-points, bands at 28 k-points) to 95 s (48 atoms, 18 k-points, bands at 22 k-points) on 16 vCPUs (AMD EPYC), summing to 3.5 min.", "r²SCAN single point with band energies, 2 runs (8 atoms, bands at 1 k-point): 7 s (5×5×5 k-mesh) and 9 s (147 k-points) on 4 vCPUs (AMD EPYC).", "HSE06 single point with band energies (8 atoms, 5×5×5 k-mesh, bands at 1 k-point): 45 s on 16 vCPUs (AMD EPYC).", "HSE06 single point, 3 runs (cell with vacuum): from 43 s (24 atoms, 9 k-points) to 59 s (32 atoms, 6 k-points) on 16 vCPUs (AMD EPYC), summing to 2.7 min.", "Together these used 10 vCPU-hours.", "These runs were for 6 cuts of its faces together."]}}